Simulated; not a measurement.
{"formula": "ZnBeTe2", "space_group": "Pmn2_1", "property": "Seebeck coefficient against doping and temperature", "of": {"carriers": "electrons"}, "method": {"name": "Boltzmann equation at a constant relaxation time, on r²SCAN's bands with spin–orbit coupling and without rVV10", "program": "The DFT code and BoltzTraP2 26.3.1", "known_error": "In our only tests with gaps over 1 eV in r²SCAN, on three oxides and TiCoSb, whose gaps reach 2.2 eV, it fell short of all 14 measured coefficients, typically by a third."}, "notes": ["BoltzTraP2 interpolated the bands from 564 k-points that symmetry leaves distinct, and misses further points near the edges by about 1 meV.", "Each mass is that of one parabolic band with as many electrons and the same conductivity or Seebeck coefficient.", "The values without an axis are for grains of all orientations side by side.", "While one sign of carrier conducts, the coefficient depends on how the relaxation time changes with energy, and not on its length. The second set of values has scattering in proportion to the density of states, which in doped crystals missed measurements by more, nearly always falling short, and sometimes had the wrong sign.", "The highest power factor is sought among the dopings of 10¹⁷ to 10²¹ per cm³ that give the coefficient the carriers' own sign, and leave the Fermi level within 0.5 eV of the gap.", "Doping only moves the Fermi level in the static crystal's bands, which is crude at 10²¹ per cm³. Phonon drag and polarons are left out, and whether the crystal can be so doped or so heated isn't calculated.", "The remaining notes are on the crystal's structure and ground state.", "The gap in r²SCAN+rVV10 is typically 20 to 30% too narrow, by our tests.", "With spin–orbit coupling a gap in r²SCAN+rVV10 is usually too narrow, so it needn't be nearer the real one than the gap without."], "values": {"net_doping_per_cm3": [1e+18, 1e+19, 1e+20, 1e+21], "seebeck_coefficient_microvolt_per_K": {"300 K": [-544, -352, -186, -56], "600 K": [-661, -464, -271, -104], "900 K": [-716, -518, -322, -141]}, "seebeck_coefficient_with_scattering_by_density_of_states_microvolt_per_K": {"300 K": [-415, -228, -110, -33], "600 K": [-569, -374, -200, -68], "900 K": [-644, -447, -258, -99]}, "seebeck_coefficient_by_axis_microvolt_per_K": {"a": {"300 K": [-537, -346, -185, -66], "600 K": [-671, -474, -283, -124], "900 K": [-737, -539, -343, -164]}, "b": {"300 K": [-546, -353, -185, -48], "600 K": [-655, -457, -264, -92], "900 K": [-704, -506, -310, -126]}, "c": {"300 K": [-557, -365, -197, -77], "600 K": [-680, -482, -290, -121], "900 K": [-735, -537, -340, -153]}}, "conductivity_over_relaxation_time_1e18_per_ohm_m_s": {"300 K": [0.054, 0.54, 5.3, 56], "600 K": [0.054, 0.54, 5.4, 55], "900 K": [0.054, 0.54, 5.4, 54]}, "conductivity_over_relaxation_time_by_axis_1e18_per_ohm_m_s": {"a": {"300 K": [0.045, 0.44, 4.2, 49], "600 K": [0.045, 0.45, 4.5, 51], "900 K": [0.048, 0.48, 4.9, 54]}, "b": {"300 K": [0.11, 1.1, 11, 110], "600 K": [0.11, 1.1, 11, 100], "900 K": [0.1, 1.0, 10, 94]}, "c": {"300 K": [0.0095, 0.095, 0.99, 13], "600 K": [0.011, 0.11, 1.1, 13], "900 K": [0.012, 0.12, 1.2, 13]}}, "fermi_level_above_the_conduction_band_bottom_eV": {"300 K": [-0.08, -0.02, 0.06, 0.22], "600 K": [-0.24, -0.12, 0.01, 0.21], "900 K": [-0.42, -0.24, -0.05, 0.19]}, "conductivity_mass_in_electron_masses": {"300 K": [0.52, 0.53, 0.53, 0.5], "600 K": [0.52, 0.52, 0.52, 0.51], "900 K": [0.52, 0.52, 0.52, 0.53]}, "seebeck_mass_in_electron_masses": {"300 K": [1.5, 1.5, 1.8, 1.9], "600 K": [1.8, 1.8, 1.9, 1.9], "900 K": [1.9, 1.9, 1.9, 1.9]}, "highest_power_factor_over_relaxation_time_1e10_W_per_m_K2_s": {"300 K": 22, "600 K": 61, "900 K": 110}, "doping_at_that_power_factor_per_cm3": {"300 K": 3e+20, "600 K": 6e+20, "900 K": 1e+21}, "seebeck_coefficient_at_that_power_factor_microvolt_per_K": {"300 K": -116, "600 K": -133, "900 K": -144}, "gap_of_these_bands_eV": 1.91}, "structure": {"cell": {"a": 4.121, "b": 7.19, "c": 6.796}, "sites": [["Zn", "2a", 0, 0.0901, 0], ["Be", "2a", 0, 0.4222, 0.4972], ["Te", "2a", 0, 0.1013, 0.3837], ["Te", "2a", 0, 0.4316, 0.8623]], "relaxed_in": "r²SCAN+rVV10", "starting_structure": "a calculated one from the Alexandria database"}, "ground_state": {"method": "r²SCAN+rVV10", "program": "dft", "energy_above_hull_meV_per_atom": 24, "magnetic_order": "none"}, "notes_on_the_results": {"notes": ["The bands have a gap of 1.91 eV, against a gap of 2.15 eV without spin–orbit coupling.", "Within 0.3 eV of their bottom, the conduction bands have minima at the zone-boundary point k = (0.5, 0.5, 0) (one valley), at Γ (one valley, 0.11 eV higher) and at a point near k = (0, 0.08, 0.38) (2 valleys, 0.22 eV higher). Here k is in the reciprocal axes of the conventional cell. Valleys with a barrier of under 15 meV between them count as one."]}, "run_times": {"this_property": ["r²SCAN single point, 2 runs (8 atoms): 4 s (54 k-points) and 10 s (180 k-points) on 4 vCPUs (AMD EPYC).", "r²SCAN single point with band energies, 4 runs (8 atoms, 54 k-points): from 6 s (bands at 7 k-points) to 14 s (bands at 78 k-points) on 4 vCPUs (AMD EPYC), summing to 34 s.", "r²SCAN+SOC single point with band energies, 4 runs (8 atoms, 54 k-points): from 15 s (bands at 48 k-points) to 58 s (bands at 255 k-points) on 16 vCPUs (AMD EPYC), summing to 2.3 min.", "BoltzTraP2, band interpolation and Boltzmann transport (8 atoms, 16 bands, 564 irreducible k-points): 22 s on 4 vCPUs (AMD EPYC).", "BoltzTraP2, band interpolation and search for valleys (8 atoms, 16 bands, 564 irreducible k-points): 15 s on 4 vCPUs (AMD EPYC).", "Together these used 42 vCPU-minutes."]}}